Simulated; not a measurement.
{"formula": "CrB4", "space_group": "Pnnm", "property": "dilute substitutional solute", "of": {"solute": "Ca", "on_the_site_of": "Cr"}, "method": {"name": "r²SCAN supercell, relaxed in a fixed cell and corrected for its strain", "program": "dft", "known_error": "In pure non-magnetic metals, plain r²SCAN missed 22 measured heats of solution by 0.13 eV on average and up to 0.5, 32 changes of volume by 0.6 Å³ and up to 3.8, with transition metals' the worst, and 18 bindings with a vacancy by 0.07 eV and up to 0.2, and all three heats at saturation were 0.3 to 0.7 eV too high; no compound was checked."}, "notes": ["One atom of Ca took the place of one of Cr in a supercell of 80 atoms that repeats every 9.2 Å, and the atoms were relaxed in the fixed cell."], "structure": {"cell": {"a": 4.705, "b": 5.445, "c": 2.846}, "sites": [["Cr", "2a", 0, 0, 0], ["B", "4g", 0.1632, 0.3684, 0], ["B", "4g", 0.2257, 0.6804, 0]], "relaxed_in": "r²SCAN", "starting_structure": "a calculated one from the Materials Project"}, "values": {"replaces": "Cr", "heat_of_solution_from_its_element_eV": 6.95, "chemical_potential_of_the_replaced_atom_for_that_heat_from_its_element_eV": -1.36, "heat_of_solution_at_saturation_eV": 9.98, "change_of_volume_Å3_per_solute_atom": 13.9}, "ground_state": {"method": "r²SCAN", "program": "dft", "energy_above_hull_meV_per_atom": 0, "magnetic_order": "none"}, "notes_on_the_results": {"notes": ["Its heat of solution on Cr is 6.95 eV, counted from fcc Ca (space group Fm-3m). That is for the growth of the host that favours the solute most, with a chemical potential, counted from the element at 0 K, of −1.36 eV for Cr, in equilibrium with elemental B. At saturation the heat on Cr is 9.98 eV, with chemical potentials, counted from the elements at 0 K, of −2.42 eV for Ca and −0.75 eV for Cr, in equilibrium with solid CrB₂ from the Materials Project and solid CaB₆ from the Materials Project. The higher the heat at saturation, the less dissolves there. The other elements' sites weren't calculated, and may be cheaper.", "Relaxing moves the nearest atoms: 12 B by between 0.01 Å inwards and 0.37 Å outwards. The Ca ends 0.30 Å off the site, and as nearest neighbours has 12 B at 2.14 to 2.42 Å. By the cell's stress and the host's bulk modulus, each atom of Ca would swell the crystal by 13.9 Å³, or 190% of a mean atom's volume. For the fixed cell's strain, 0.20 eV has been taken off its energy there. For a large misfit, larger cells changed the heats by up to 0.2 eV in our three tests, and may change them by more. This state has no moments, and no run started with one on the solute.", "No site between the atoms was calculated. The cell was relaxed again after the Ca had been pushed 0.3 Å off its place, so that no symmetry could hold it. That lowered the cell's energy by 0.07 eV for the lone Ca on Cr, and the results above are for that form. A lower form may still have been missed. Zero-point motion and the entropy of vibrations are left out."]}, "run_times": {"this_property": ["Choice of a supercell: 1 s on 16 vCPUs (Intel Xeon).", "r²SCAN single point, 7 runs: from 7 s (10 atoms, 2,048 k-points) to 4.8 min (80 atoms, 256 k-points) on 16 vCPUs (AMD EPYC), summing to 8.7 min.", "r²SCAN relaxation in a fixed cell, 4 runs (80 atoms, 3×3×3 k-mesh): from 22 s (5 steps) to 67 s (8 steps) on 16 vCPUs (AMD EPYC), summing to 3.0 min.", "Together these used 3.1 vCPU-hours.", "Its runs, timed or not, include those on the perfect crystal, but not any shared ones behind its elements' energies and its competing phases."]}}